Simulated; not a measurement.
{"formula": "VIrAl2", "space_group": "Fm-3m", "property": "orbital make-up of the electronic states", "method": {"name": "r²SCAN, with Löwdin's projections of the states", "program": "our DFT code", "known_error": "In our tests on 61 crystals, our DFT code and VASP agreed within 0.05 eV on a centre and 1 point on a share nine times in ten, but another choice of orbitals often changes a share by 10 to 60% of itself, and typically moves a centre by 0.1 eV, or by 0.3 for an early metal's d and 0.7 for a metal's p."}, "notes": ["Our DFT code projects the states on free atoms' orbitals, made orthogonal by Löwdin's method, and our own script averages over energy, so counts and shares are approximate.", "A shell's centre is the mean energy of the middle 80% of its filled states, over all its element's atoms, and its marks are the means around their 10% and 90% points. Its count includes its share of the bonds, so a formally empty shell has one too.", "Energies are from the Fermi level, and states are counted down to −12 eV, or −17 for V 3d and Al 3p. A shell may have gaps between its marks, so its centre is a mean and needn't be a level. Weight in a distant band can pull a mark far out, and the centre too.", "Densities of states are of both spins, and are converged to about 5%, except beside narrow peaks and in dips. Those at the Fermi level are averaged over about 0.1 eV, so beside a steep edge they take in its tail.", "The rest of the states lies in shells that aren't named, such as most elements' outer s, or in no orbital, as between the atoms. Most metals' empty p shells aren't projected on, so their neighbours' counts and shares take in part of that weight.", "These states are calculated without spin–orbit coupling, which would split Ir 5d.", "The remaining notes are on the crystal's structure and ground state.", "r²SCAN can give a metal moments that are too large, or that the real one lacks, and can choose the wrong order."], "values": {"filled_shells": {"V 3d": {"electrons_per_atom": 4.1, "centre_eV": -1.42, "lower_mark_eV": -4.6, "upper_mark_eV": -0.3}, "Ir 5d": {"electrons_per_atom": 8.2, "centre_eV": -3.09, "lower_mark_eV": -5.2, "upper_mark_eV": -1.1}, "Al 3p": {"electrons_per_atom": 2.2, "centre_eV": -3.85, "lower_mark_eV": -7.6, "upper_mark_eV": -0.9}}, "states_at_the_fermi_level_per_eV_per_atom": 0.36, "mean_states_per_eV_per_atom_in_ranges_from_the_fermi_level": {"−1.5 to 0 eV": 0.81, "−0.3 to 0 eV": 0.61, "0 to 0.3 eV": 0.27, "0 to 1.5 eV": 0.15}, "shares_at_the_fermi_level_percent": {"V 3d": 51, "Al 3p": 20, "Ir 5d": 19, "the rest": 10}, "states_at_the_fermi_level_per_eV_per_atom_of_its_element": {"V 3d": 0.75, "Ir 5d": 0.28, "Al 3p": 0.14}}, "structure": {"cell": {"a": 6.069}, "sites": [["V", "4a", 0, 0, 0], ["Ir", "4b", 0.5, 0.5, 0.5], ["Al", "8c", 0.25, 0.25, 0.25]], "relaxed_in": "r²SCAN", "starting_structure": "a calculated one from the Alexandria database"}, "ground_state": {"method": "r²SCAN", "program": "our DFT code", "energy_above_hull_meV_per_atom": 0, "magnetic_order": "ferromagnetic"}, "notes_on_the_results": {"notes": ["Within 1.5 eV of the Fermi level the density of states, per eV and atom and averaged over about 0.1 eV, is highest (1.20) at −0.80 eV. It stays above half of that from −1.38 to −0.12 eV. Within 1.5 eV of the Fermi level it is lowest (0.074) at +1.30 eV."]}, "run_times": {"this_property": ["Our DFT code, r²SCAN single point with density of states (4 atoms, 10×10×10 k-mesh, 19×19×19 k-mesh for the density of states, spin-polarised): 16 s on 4 vCPUs (AMD EPYC)."]}}